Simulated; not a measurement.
{"film": "amorphous In–Ga oxide (In:Ga = 1:5)", "defect": "an oxygen vacancy", "method": "Plane-wave PAW DFT in VASP 6.6.1, with the potentials In_d, Ga_d_GW, Zn, O and H, at 450 eV, in a periodic amorphous cell of about 72 metal atoms, made self-consistent at the one k-point (¼, ¼, ¼). Each run begins with a rough one in PBEsol, which in a charged cell gives a BRMIX warning, as it starts from neutral atoms. Every run is a single point at a structure that r²SCAN relaxed in our DFT code, in a cell that a learned potential had quenched. A defect's structure is a minimum from a search about one site. It needn't be the lowest there, nor its charge the stable one. The cell has one defect for about 100 O, and a uniform background cancels any charge. Its O are matched to the perfect film's by the least movement, which also names any vacant site, and a distance from the defect is from the nearest of that site and its H. r²SCAN and LAK are meta-GGAs, and HSE06 is a screened hybrid. A quadrupole coupling, as NMR sees it, is C_Q = eQV_zz/h, where V_zz is the largest principal value in size of the electric field gradient at the nucleus, with the atoms at rest and no spin. η is that tensor's asymmetry, from 0 to 1, and near 1 the sign of C_Q means little. Q is 2.85783 for ²H, −25.58 for ¹⁷O, 772 for ¹¹⁵In, 107 for ⁷¹Ga and 122 for ⁶⁷Zn, in mb (Pyykkö, Mol. Phys. 116, 1328, 2018), the last good to 8%. The cores are frozen, so their polarisation is left out. The atoms described are any H, any hydroxyl's O, the nearest metal to any H on metal and, where electrons are trapped, the nearby metal or pair of metals whose spheres gain most s electrons in r²SCAN. Beside an H, those must also match the metals that hold the electrons in our DFT code. If that leaves no O or no metal, the most changed one is added, which is that within 4 Å whose 1s level the defect moves most, up or down. In, Ga and Zn count as bonded to O within 2.65, 2.35 and 2.5 Å, and to H within 2.45, 2.2 and 2.25, and H to O within 1.3.", "film's_making": "The film is modelled by 8 cubic, periodic and stoichiometric cells of 180 atoms, with no surface and no hydrogen of their own. A learned potential cooled each from a melt, at 10 K/ps from 1,900 to 700 K, at no pressure. r²SCAN relaxed the cells to zero pressure, though a cube keeps a shear stress of about 1 GPa, and aged them: it put a vacancy (neutral, and +2) or a proton at each O, or a hydride beside each metal atom, relaxed, undid that and relaxed again, and kept any form that was over 0.04 eV lower with no O–O or metal–metal bond. A wider search can still find lower ones. A sputtered or ALD film isn't made so, and its structure may differ.", "known_errors": "Against PySCF's r²SCAN with all electrons in 11 small molecules, the gradients at In, Ga and Zn were on average 10 to 12% too small with the usual potentials, and 2 to 4% with semicore ones, which free the next s and p shells. With either they were about 4% too small at O, and 3% too large at H. In four cells of amorphous InGaZnO₄, semicore potentials raised In's by 10%, Ga's by 9% and Zn's by 4%. No value here is corrected for that. In five defects' cells with the usual potentials, a cutoff of 600 eV or four k-points moved an element's in r²SCAN by under 1% on average. No larger cell was tried, and no second code has repeated a film.", "lab_check": "Against seven measured couplings of Zn, Ga and O in crystalline oxides and hydroxides, r²SCAN's median miss was 20%, which misses our bar of 15%, LAK's 20% and HSE06's 18%. r²SCAN's were 20 to 26% too small at three Ga, 43% at the one Zn, and up to 17% too large at three O. With semicore potentials, which we tried afterwards, its median miss was 18%. We found none at In or H, or in a film.", "series": "Quadrupole couplings: oxygen vacancies in amorphous In–Ga oxide (In:Ga = 1:5)", "cell": {"name": "cell 5, site 150", "atoms_with_no_defect": "In12 Ga60 O108", "side_Å": 12.96, "film's_density_g/cm³": 5.5}, "charge": "0", "metals_about_the_vacant_site_in_the_perfect_film": "Ga3", "atoms_within_4_Å_of_the_defect_or_described_below,_by_their_numbers_in_this_cell,_xyz_in_Å": "the vacant site: 0.00 0.00 0.00; Ga 52: -1.33 -0.77 -0.15; Ga 58: 0.68 -0.79 1.44; Ga 21: 1.49 0.91 -1.60; O 106: 2.54 0.32 -0.27; O 115: 0.61 2.43 -1.04; O 142: -2.60 0.76 -0.46; O 102: -1.12 -2.10 -1.53; Ga 53: -0.17 2.80 0.63; O 124: -1.37 1.89 1.75; O 178: 0.71 -0.25 -2.85; O 121: 1.66 -2.34 0.96; O 81: -2.54 -1.64 0.90; O 145: 2.28 -0.24 2.27; O 157: -0.37 -1.20 3.00; O 118: 1.17 2.49 1.90; O 164: -1.93 0.29 -3.00; In 4: 2.99 1.61 1.33; Ga 60: -2.49 1.74 -2.05; Ga 48: -3.07 1.82 0.99; Ga 37: -0.07 -2.04 -3.09; O 78: -1.73 3.28 -1.23; Ga 23: 0.88 -3.87 0.38", "nuclei": [{"nucleus": "¹⁷O of atom 115", "is": "the most changed O within 4 Å", "neighbours_(and_how_many_O_each_metal_has)": "Ga at 1.84 Å (4 O), Ga at 1.89 Å (4 O), Ga at 1.95 Å (5 O)", "from_the_defect_Å": 2.71, "in_the_perfect_film": "Ga at 1.88 Å (4 O), Ga at 1.89 Å (5 O), Ga at 1.91 Å (5 O)", "moved_from_there_Å": 0.11, "in_the_perfect_film_in_r²SCAN": {"C_Q_MHz": 5.84, "η": 0.21}, "C_Q_MHz": {"r²SCAN": 6.28, "LAK": 5.92, "HSE06": 6.47}, "η": {"r²SCAN": 0.37, "LAK": 0.38, "HSE06": 0.37}}, {"nucleus": "⁷¹Ga of atom 52", "is": "a metal with a share of the trapped electrons", "neighbours": "O at 1.82, 1.92 and 2.02 Å; nearest metal Ga at 2.56 Å", "from_the_defect_Å": 1.54, "in_the_perfect_film": "O at 1.80, 1.87, 1.87 and 1.94 Å; nearest metal Ga at 3.13 Å", "moved_from_there_Å": 0.47, "s_electrons_gained_in_r²SCAN": 0.1, "in_the_perfect_film_in_r²SCAN": {"C_Q_MHz": 18.5, "η": 0.27}, "C_Q_MHz": {"r²SCAN": -22.1, "LAK": -23.2, "HSE06": -22.9}, "η": {"r²SCAN": 0.76, "LAK": 0.73, "HSE06": 0.75}}, {"nucleus": "⁷¹Ga of atom 58", "is": "a metal with a share of the trapped electrons", "neighbours": "O at 1.89, 1.90 and 1.93 Å; nearest metal Ga at 2.56 Å", "from_the_defect_Å": 1.77, "in_the_perfect_film": "O at 1.85, 1.87, 1.87 and 1.88 Å; nearest metal Ga at 2.78 Å", "moved_from_there_Å": 0.17, "s_electrons_gained_in_r²SCAN": 0.09, "in_the_perfect_film_in_r²SCAN": {"C_Q_MHz": 12.5, "η": 0.89}, "C_Q_MHz": {"r²SCAN": -23.0, "LAK": -24.3, "HSE06": -24.1}, "η": {"r²SCAN": 0.58, "LAK": 0.55, "HSE06": 0.57}}], "other_atoms_within_4_Å": {"columns": "the atom (and its neighbours), its distance from the defect in Å, C_Q in MHz in the perfect film in r²SCAN, the same here in r²SCAN, LAK and HSE06, and η here in r²SCAN", "rows": ["Ga 21 (4 O, was 5 O) 2.37 -12.2 18.1 18.2 18.8 0.55", "O 106 (In2Ga) 2.58 4.78 4.10 3.88 4.24 0.78", "O 142 (Ga3) 2.75 4.85 5.14 4.83 5.32 0.54", "O 102 (Ga3) 2.82 4.97 5.07 4.76 5.23 0.49", "Ga 53 (4 O) 2.87 -16.9 13.4 13.6 14.0 0.60", "O 124 (Ga3) 2.92 5.47 5.14 4.87 5.29 0.62", "O 178 (Ga3, was Ga4) 2.95 -2.50 -3.38 -3.23 -3.47 0.67", "O 121 (Ga3) 3.02 5.10 4.84 4.45 5.05 0.45", "O 81 (In2Ga) 3.15 5.22 4.52 4.13 4.80 0.65", "O 145 (InGa2) 3.23 4.55 4.65 4.39 4.77 0.64", "O 157 (InGa2) 3.25 5.78 5.48 5.04 5.75 0.56", "O 118 (InGa2) 3.34 4.87 5.15 4.85 5.31 0.45", "O 164 (Ga3) 3.58 3.60 4.68 4.46 4.81 0.41", "In 4 (6 O) 3.65 -162 -124 -123 -129 0.62", "Ga 60 (4 O, was 5 O) 3.67 23.7 29.1 29.3 29.8 0.10", "Ga 48 (4 O) 3.70 10.7 13.4 13.4 14.0 0.17", "Ga 37 (5 O) 3.70 22.6 18.5 18.5 19.2 0.68", "O 78 (Ga3) 3.91 -3.33 4.07 3.90 4.18 0.73", "Ga 23 (4 O) 3.99 11.3 11.9 11.9 12.5 0.56"]}, "run_times": ["r²SCAN ground state, with core levels and field gradients, in VASP, 2 runs (179 to 180 atoms): 736 to 749 s each on 16 vCPUs (AMD EPYC).", "LAK ground state, with core levels and field gradients, in VASP (179 atoms): 1,014 s on 16 vCPUs (AMD EPYC).", "HSE06 ground state, with core levels and field gradients, in VASP (179 atoms): 3,058 s on 16 vCPUs (Intel Xeon)."]}